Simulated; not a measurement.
{"formula": "La3NiAl3Sn2", "space_group": "P-62m", "property": "electric field gradients and quadrupole couplings", "method": {"name": "r²SCAN", "program": "our DFT code", "known_error": "In our tests on 74 crystals, 83 quadrupole couplings of various elements lay typically 10% from the measured ones, and within 25% four times in five, though small ones can be far off."}, "notes": ["The gradients are for atoms at rest. Vzz is the tensor's principal value of largest size. A coupling is the size of eQVzz/h, for the isotope's tabulated quadrupole moment Q (Stone, IAEA, INDC(NDS)-0833, 2021).", "Spin–orbit coupling is left out, which can move the gradients at and beside Sn. In our tests it moved some heavy elements' by next to nothing, and Bi's in Bi₂Se₃ by over half.", "The gradient at Ni is less sure than the known error says. In our repeats of gradients over 0.3 × 10²¹ V/m² that passed our other checks, our DFT code's and VASP's sizes differed by over a quarter at 17 of 48 sites of Ni and 12 of 44 of Ir, against 4% of all others."], "caution": "Some of these results are doubtful; see the notes after them.", "structure": {"cell": {"a": 7.535, "c": 4.502}, "sites": [["La", "3f", 0.3835, 0, 0], ["Ni", "1a", 0, 0, 0], ["Al", "3g", 0.7891, 0, 0.5], ["Sn", "2d", "1/3", "2/3", 0.5]], "relaxed_in": "r²SCAN", "starting_structure": "a guess, made by putting other elements into a known structure and scaling its cell"}, "values": {"sites": {"La": {"Vzz_1e21_V_per_m2": 4.43, "asymmetry": 0.85, "isotope": "139La", "quadrupole_coupling_size_MHz": 22.0, "highest_NQR_line_MHz": 4.36}, "Ni": {"Vzz_1e21_V_per_m2": 1.88, "asymmetry": 0.0, "isotope": "61Ni", "quadrupole_coupling_size_MHz": 7.35, "highest_NQR_line_MHz": 3.68}, "Al": {"Vzz_1e21_V_per_m2": 1.47, "asymmetry": 0.97, "Vzz_axis": "at right angles to c", "isotope": "27Al", "quadrupole_coupling_size_MHz": 5.22, "highest_NQR_line_MHz": 1.39}, "Sn": {"Vzz_1e21_V_per_m2": -20.9, "asymmetry": 0.0}}}, "ground_state": {"method": "r²SCAN", "program": "our DFT code", "energy_above_hull_meV_per_atom": 122, "magnetic_order": "none"}, "notes_on_the_results": {"notes": ["By Löwdin's projections, Al's p orbital along the axis of Vzz holds 0.65 electrons, and the two across it 0.78 each on average. These counts move charge from anions to cations, so they compare only between sites with like neighbours, and to about 0.03 electron. In our tests an imbalance of under 0.2 electron followed the gradient poorly.", "At La, Ni and Sn, a coarser mesh of k-points may change the gradient by up to a quarter, or by 0.04 × 10²¹ V/m² where it is small.", "Where the asymmetry is near 1, Vzz's sign and axis say little."]}, "run_times": {"this_property": ["Our DFT code, r²SCAN single point with electric field gradients (9 atoms, 2,178 k-points): 27 s on 16 vCPUs (AMD EPYC).", "Our DFT code, r²SCAN single point with electric field gradients (9 atoms, 1,134 k-points): 47 s on 4 vCPUs (AMD EPYC).", "Our DFT code, r²SCAN single point (9 atoms, 539 k-points): 34 s on 4 vCPUs (AMD EPYC).", "Together these used 13 vCPU-minutes."]}}